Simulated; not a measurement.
{"formula": "BaTi2O5", "space_group": "Pnma", "property": "point defect", "of": {"defect": "C on O's site", "site": ["O", "4c", 0.3258, 0.25, 0.0694]}, "method": {"name": "r²SCAN supercell at one k-point, searched from several starting structures in PBEsol, relaxed in VASP, given its energies by single points in our DFT code, corrected for its size, and set against HSE06's band edges", "program": "VASP 6.6.1 for the supercells' structures, with our DFT code for their energies, our DFT code for the band edges and the permittivity, and pydefect 0.10.1 for the correction", "known_error": "Twenty-four acceptors' levels were 0.26 eV from measured ones on average, and mostly too deep; formation energies were 0.5 eV off for Schottky and Frenkel pairs, nearly all in halides, and a like calculation of neutral oxygen vacancies was 0.8 eV off. All those tests but the oxygen vacancies' had VASP's energies for the supercells, and not our DFT code's. The cells weren't relaxed again in our DFT code, which would usually change the energies only slightly. A capture's relaxation and emission peak are more sensitive to that."}, "notes": ["No charge more positive than +4 was calculated, though it may reach one, so a level may be missing, and the formation energy too high. Only the nearest neighbours are listed, so longer bonds may be left out. In such a compound of Ti, HSE06's gap may be too wide as well as too narrow, and the levels' depths err with it. The edges' error also passes into the formation energies of charged states, and of those with a shallow or localised carrier.", "The remaining notes are on the crystal's structure and ground state.", "In a wide-gap oxide of Ti, V, Nb, Ta, Mo or W, the gap in r²SCAN is typically 0 to 15% below the measured edge of absorption, by our tests."], "caution": "Some of these results are doubtful; see the notes after them.", "values": {"host_band_gap_eV": 4.54, "stable_charges": [4, 3, 2, -1, -2], "further_charges_may_be_stable": true, "transition_levels": [{"charges": "+4/+3", "above_valence_band_eV": 2.29, "below_conduction_band_eV": 2.25}, {"charges": "+3/+2", "above_valence_band_eV": 2.61, "below_conduction_band_eV": 1.92}, {"charges": "+2/-1", "above_valence_band_eV": 3.09, "below_conduction_band_eV": 1.44}, {"charges": "-1/-2", "above_valence_band_eV": 3.17, "below_conduction_band_eV": 1.37}], "formation_energy_with_fermi_level_at_valence_band_top_eV": {"+4": -6.91, "+3": -4.62, "+2": -2.01, "+1": null, "0": 4.25, "-1": 7.26, "-2": 10.43}, "formation_energy_with_fermi_level_in_mid_gap_eV": null, "growth_for_these_energies": {"favours_the_defect": "most", "chemical_potentials_from_elements_at_0_K_eV": {"C": 0.0, "O": -3.88}, "in_equilibrium_with": ["elemental C", "solid BaTiO₃ from the Materials Project", "solid Ba₄Ti₁₂O₂₇ from the Materials Project"]}, "unpaired_electrons": {"+4": 0, "+3": 1, "+2": 0, "-1": 1, "-2": 0}}, "structure": {"cell": {"a": 10.304, "b": 3.919, "c": 10.913}, "sites": [["Ba", "4c", 0.05, 0.25, 0.177], ["Ti", "4c", 0.1468, 0.25, 0.5923], ["Ti", "4c", 0.2662, 0.25, 0.8974], ["O", "4c", 0.0996, 0.25, 0.9246], ["O", "4c", 0.1992, 0.25, 0.417], ["O", "4c", 0.2654, 0.25, 0.7201], ["O", "4c", 0.3258, 0.25, 0.0694], ["O", "4c", 0.4893, 0.25, 0.8508]], "relaxed_in": "r²SCAN", "starting_structure": "a calculated one from the Materials Project"}, "ground_state": {"method": "r²SCAN", "program": "our DFT code", "energy_above_hull_meV_per_atom": 1, "magnetic_order": "none"}, "notes_on_the_results": {"notes": ["Charges from +4 to −2 were calculated, in a supercell of 96 atoms whose images lie 10.3 Å apart. There, at one mean-value k-point, away from Γ, VASP relaxed 21 defect structures with PBEsol, and then, with r²SCAN, the best at each charge that the defect held. A relaxation stops, often at its first step in the second functional, once it is predicted to gain under 4 meV more in the first or 8 meV in the second, and that gain is counted. One that runs out of steps may have up to 50 meV left. The size correction (after Kumagai and Oba) uses a static permittivity of 15 to 25 by axis. Of three sites it is on the one that is lowest at a charge of −2, by 0.87 and 2.10 eV in PBEsol. Its other charges were started only there, and on another site its levels may differ. Of the five sites that O has, only three were calculated.", "Aligned by the mean electrostatic potential, HSE06's valence-band top lies 0.69 eV below r²SCAN's, and its conduction-band bottom 0.57 eV above r²SCAN's, whose gap is 3.28 eV with the supercell's settings. Unless it is said below, a deep level stays put while those edges move, so its depth changes by that edge's shift.", "The formation energies and levels are from single points in our DFT code with r²SCAN, at the same k-point, on the structures that VASP relaxed: the perfect cell's and the defect's at charges of +4, +3, +2, +1, 0, −1 and −2. The elements' energies are our DFT code's too, as the chemical potentials are. The structures, the spins, the orbitals that decide which states count and the relaxation that follows a capture are VASP's. So are r²SCAN's own gap and band edges above, and the energy by which the perfect crystal traps a carrier, which therefore compares only roughly with the energies here.", "The level (+2/−1) takes more than one electron at once, but a charge between may be stable, so a negative U isn't shown.", "At a charge of −2, it has 3 Ti at 1.96 Å, where O had 3 Ti at 1.99 Å. At a charge of −1, with one unpaired electron and 57% of the atoms' spin on one C, it has 3 Ti at 2.02 to 2.06 Å, where O had 3 Ti at 1.99 Å. At a charge of +2, it has 2 O at 1.38 to 1.43 Å, where O had 3 Ti at 1.99 Å (of which 3 Ti are now 2.18 to 2.24 Å away), and lies 1.0 Å off the site, and one O atom has moved 1.2 Å towards the defect's site. At a charge of +3, with one unpaired electron and 55% of the atoms' spin on one C and one Ti, it has 2 O at 1.35 Å, where O had 3 Ti at 1.99 Å (of which 3 Ti are now 2.27 to 2.38 Å away), and lies 1.1 Å off the site, and one O atom has moved 1.1 Å towards the defect's site. At a charge of +4, it has 2 O at 1.27 to 1.31 Å, where O had 3 Ti at 1.99 Å (of which 3 Ti are now 2.19 to 3.05 Å away), and lies 1.2 Å off the site, and one O atom has moved 1.0 Å towards the defect's site.", "At a charge of 0 it or the atoms near it can rearrange, but the best such structure that was found misses being stable by 0.08 eV where it comes nearest: it has 1 O at 1.43 Å and 3 Ti at 2.04 to 2.11 Å, where O had 3 Ti at 1.99 Å, and lies 0.9 Å off the site, and one O atom has moved 0.7 Å towards the defect's site.", "These energies put the crystal 1 meV per atom above its competing phases of other formulas, which is within the functional's error, so it is taken as level with them, which narrows the chemical potentials' range or fixes them.", "These numbers aren't settled, and are only for information. In mid-gap the formation energy came out at 2.16 eV.", "O₂ is taken as no richer than at 1000 K and 1 bar, and all else is at 0 K. With the Fermi level near enough to the valence-band top its energy is below zero, so it would form until it had pushed the Fermi level back.", "With two or more holes, this defect may have a lower structure than the search found, since the atoms around it can then bond or move in more ways than were tried. So the values that this is likeliest to change aren't given, and the others are for the structures that were found."]}, "run_times": {"this_property": ["Our DFT code, r²SCAN single point, 9 runs: from 22 s (32 atoms, 24 k-points) to 90 s (96 atoms, 1 k-point, spin-polarised, charged cell) on 4 vCPUs, summing to 8.3 min.", "Our DFT code, HSE06 single point with band energies (32 atoms, 12 k-points, bands at 1 k-point): 1.8 min on 16 vCPUs (AMD EPYC).", "Our DFT code, r²SCAN single point with band energies (32 atoms, 48 k-points, bands at 4 k-points): 11 s on 16 vCPUs (AMD EPYC).", "Our DFT code, r²SCAN DFPT Γ-point phonons, permittivity and Born charges with their ground state (32 atoms, 24 k-points, further k-points of its own for the field's response): 1.7 min on 16 vCPUs (AMD EPYC).", "pydefect, finite-size charge corrections, 28 runs: 2 to 4 s each on 4 vCPUs, summing to 64 s.", "Its runs, timed or not, include those on the perfect crystal, and any on an element, but not those behind its hull of competing phases."]}}